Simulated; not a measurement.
{"formula": "GdCd4O(BO3)3", "space_group": "Cm", "property": "relaxed structure and ground state", "method": {"name": "PBE+D3", "program": "dft", "in_general": "The crystal is relaxed with density functional theory in a plane-wave PAW code, using PBE+D3, with spin. That is PBE, a GGA functional, with the D3(BJ) correction for dispersion forces. DFT starts from a learned potential's guess (PET-MAD or PET-OMat) where that lies near the starting structure, and from the starting structure too where the guess goes far. A few collinear magnetic orders are tried wherever a moment survives, and the relaxation keeps the starting symmetry unless such an order lowers it. All this is at 0 K, for perfectly ordered crystals, without zero-point energy, spin–orbit coupling or a Hubbard U."}, "values": {"volume_Å3_per_atom": 12.17, "density_g_per_cm3": 6.06, "formation_energy_eV_per_atom": -2.037, "band_gap_eV": 2.05, "least_direct_gap_eV": 2.19, "magnetic_order": "antiferromagnetic", "net_spin_moment_μB_per_formula_unit": 0.0, "largest_atomic_spin_moment_μB": 6.78}, "structure": {"cell": {"a": 7.963, "b": 15.784, "c": 3.54, "beta": 100.1}, "sites": [["Gd", "2a", 0.0026, 0, -0.0054], ["Cd", "4b", 0.1443, 0.3876, 0.3358], ["Cd", "4b", 0.2674, 0.1848, 0.6371], ["B", "2a", 0.3749, 0, 0.7078], ["B", "4b", 0.4585, 0.3037, 0.0914], ["O", "2a", 0.2006, 0, 0.5849], ["O", "2a", 0.8238, 0, 0.4219], ["O", "4b", 0.0966, 0.1428, 0.0725], ["O", "4b", 0.2977, 0.3249, 0.8977], ["O", "4b", 0.4611, 0.0765, 0.7687], ["O", "4b", 0.4818, 0.2326, 0.32]], "relaxed_in": "PBE+D3", "starting_structure": "a measured one from the Crystallography Open Database", "before_relaxation": {"space_group": "Cm", "cell": {"a": 7.992, "b": 15.777, "c": 3.494, "beta": 100.22}, "sites": [["Gd", "2a", 0, 0, 0], ["Cd", "4b", 0.1487, 0.3878, 0.3389], ["Cd", "4b", 0.2664, 0.1782, 0.6449], ["B", "2a", 0.3818, 0, 0.7086], ["B", "4b", 0.4558, 0.3014, 0.0906], ["O", "2a", 0.2108, 0, 0.5966], ["O", "2a", 0.8248, 0, 0.4146], ["O", "4b", 0.094, 0.1472, 0.0786], ["O", "4b", 0.2939, 0.3209, 0.8846], ["O", "4b", 0.4627, 0.0771, 0.7616], ["O", "4b", 0.4752, 0.2303, 0.2996]]}}, "measured": ["Measured at an unlisted temperature: a = 7.992 Å, b = 15.777 Å, c = 3.494 Å and β = 100.22° (Zou et al., Journal of Materials Chemistry, 2012; COD 7208618). The relaxed volume is 1.0% larger. In the measured cell, the relaxed fractional coordinates put every atom within 0.11 Å of its measured place."], "notes_on_the_results": {"notes": ["Relaxed GdCd₄O(BO₃)₃: space group Cm, 18 atoms in the primitive cell, 12.17 Å³ per atom, 6.06 g/cm³", "Neighbours: Gd has 6 O at 2.25 to 2.39 Å [GdO₆ octahedron, angles 76 to 104°; 2 more O at 3.20 Å]. Cd1 has 6 O at 2.27 to 2.36 Å [CdO₆ octahedron, angles 79 to 102°]. Cd2 has 7 O (5 at 2.29 to 2.39 and 2 at 2.69 to 2.81 Å) [1 more O at 2.96 Å]. B1 and B2 have 3 O at 1.38 to 1.40 Å. O1 has 1 B at 1.38 Å and 2 Gd at 2.32 and 2.39 Å. O2 has 2 Gd at 2.25 and 2.26 Å and 2 Cd at 2.27 Å. O3 has 1 B at 1.40 Å, 2 Cd at 2.31 and 2.32 Å and 1 Gd at 2.38 Å. O4 and O5 have 1 B at 1.38 to 1.39 Å and 3 Cd at 2.29 to 2.39 Å. O6 has 1 B at 1.38 Å and 4 Cd (2 at 2.29 to 2.33 and 2 at 2.69 to 2.81 Å). The shortest Cd–B distance is 2.75 Å, Cd–Cd 3.46 Å, Gd–Gd 3.54 Å and Gd–Cd 3.74 Å.", "Formation energy: −2.037 eV per atom, from hcp Gd (space group P6_3/mmc, antiferromagnetic in PBE+D3, unlike the real metal), hcp Cd (space group P6_3/mmc), α-rhombohedral B (space group R-3m) and O₂ molecules.", "Magnetism: antiferromagnetic, with no net moment. Spins are opposed in all of the Gd–Gd pairs at 3.54 Å. The spins form alternating (1 1 −1) layers, 3.3 Å apart. The moments within atomic spheres, whose radii are about 0.4 of each atom's shortest bond and so grow with it, are Gd ±6.78 μB.", "This is the lowest state found from seven collinear starts. On the structure relaxed from parallel spins, rougher runs with fewer k-points give the states these energies in meV per Gd, by the share of Gd–Gd pairs that are opposed: this order (all at 3.54 Å, all at 7.96 Å and half at 8.84 Å), −3.7; all at 3.54 Å, none at 7.96 Å and all at 8.84 Å, −3.7; all at 3.54 Å, none at 7.96 Å and none at 8.84 Å, −3.7; half at 3.54 Å, all at 7.96 Å and half at 8.84 Å, −1.9; parallel, 0. With the full k-points, and relaxed only where that promised a gain, this state lies 3.7 meV per Gd below parallel spins. This order promised next to none, so its structure is the one to which the parallel start relaxed. The list leaves out further states, from 0.0 up.", "Band gap (PBE+D3): 2.05 eV, indirect. The least direct gap is 2.19 eV. That is in the zone of the magnetic cell, which is twice as large as the crystal's primitive cell and folds its bands."]}, "run_times": {"this_calculation": ["PBE+D3 single point, 7 runs (spin-polarised): from 10 s (18 atoms, 32 k-points, light settings) to 19 s (36 atoms, 16 k-points, light settings) on 4 vCPUs (AMD EPYC), summing to 98 s.", "PBE+D3 single point, 5 runs (spin-polarised): from 12 s (36 atoms, 18 k-points, light settings) to 45 s (36 atoms, 96 k-points) on 16 vCPUs, summing to 1.8 min.", "PBE+D3 relaxation (18 atoms, 48 k-points, spin-polarised, 6 steps): 17 s on 16 vCPUs (Intel Xeon).", "PBE+D3 single point with band energies, 2 runs (36 atoms, 96 k-points, spin-polarised): 42 s (bands at 14 k-points) and 2.3 min (bands at 116 k-points) on 16 vCPUs (AMD EPYC).", "s-dftd3, D3 dispersion energies at several volumes (18 atoms): 1 s on 4 vCPUs (AMD EPYC).", "Together these used 88 vCPU-minutes."]}}